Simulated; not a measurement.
{"step": "Ru(tmm)(CO)3* → Ru(CO)3* + tmm*", "covered_by": "CH3CH(CH2)CH3*, 5 in the cell, or 3.1 a nm²", "abbreviations": {"CH3CH(CH2)CH3": "isobutyl, C4H9", "tmm": "trimethylenemethane, C4H6"}, "face": "RuAl(100)", "about": "Part of a network of reactions for the thermal atomic layer deposition of RuAl on itself. The slab was cut from the crystal at rev-vdW-DF2's lattice (a = 2.993 Å), and is 8.8 Å thick, with its lowest 57% of atoms held and Al outermost. In rev-vdW-DF2 it had the lowest surface energy of 8 endings of 5 low-index faces that aren't polar, each in its smallest cell, at chemical potentials midway between those of the film's equilibria with its two neighbouring solids. In rev-vdW-DF2's tests of this slab with Cl, CO and an adatom, a finer k-mesh than the energies' moved an energy of adsorption by up to 0.02 eV (0.9%), a wider cell (where the site was the same) by 0.02 eV (0.9%), and more held layers by 0.02 eV (1.2%), where the percentages are of those energies' mean size.", "method": "Plane-wave PAW DFT in our DFT code. rev-vdW-DF2 made the structures and vibrations, from starts that learned potentials proposed, and r²SCAN+rVV10, optB88-vdW and RPBE are single points on those structures. optB88-vdW is close kin to rev-vdW-DF2, so their agreement shows little. RPBE has no dispersion, so it binds large fragments too weakly, to the slab and to each other. A star marks what is adsorbed. Energies are electronic, with no zero-point energy unless they say so. PET-MAD ran with D3 dispersion. The slab is Al72Ru54, with its lowest 72 atoms held, in a cell of 1.61 nm² by 27.5 Å, with a dipole correction. Its k-mesh is 2×2 shifted for structures and 3×3 for energies, which are extrapolated from a Gaussian smearing of 0.2 eV. Each energy had a search for lower electronic states. rev-vdW-DF2's also tested for a magnet, and the other methods have spin only where it found one. In a bond or a structure the slab's atoms are marked (s) and the layer's (l), and z is from the slab's highest atom under the layer alone. Atoms count as bonded within 1.22 times the sum of their covalent radii plus 0.1 Å, and hollows of different stacking aren't told apart. Wavenumbers are with the slab held still, so by the reduced mass the stretch of a bond to one of its atoms is too low, by up to about half where that atom is much the lighter. The layer is held still too, so the stretch of a heavy atom's bond to one of its light atoms can be several times too low. The layer's copies are spectators, and whatever the equation names is added to them. Every structure has that same count, which stay whole on the slab but are arranged anew, and its energy is taken against the layer alone, as its own search arranged it, which needn't be the lowest way. What is added can squeeze the spectators into the rest of a small cell, which can cost more than on a wide face at this coverage. Only a metal atom that is added, bare or in a complex, may bond to spectators, and not if one of its ligands is their like. Any other bond to one counts as another species, and so as another step. Whether such a layer would form, or last at a process's temperature, isn't tested here. Each reactant and product is at its lowest found, in a cell of its own with the whole layer. But Ru(tmm)(CO)3* was sought by landing the free molecule, so a lower form may lie behind a barrier. A path may pass through such a form, and the values still count from the given one.", "the_layer_alone_in_rev-vdW-DF2": {"copies_by_their_bonds": {"C to 1 Al": 5}}, "search": "The learned potential PET-MAD began 64 scans, tried tops in 240 further arrangements of the spectators, and refined the lowest. DFT tried 2 of its lowest paths, and a lower one may exist. Moves between sites, of the spectators too, are taken to be faster than the step.", "known_errors": ["Against 15 barriers of small molecules on Ru, Rh, Ir and NiAl, derived from measurements (three are those of functionals that match molecular beams, one of them RPBE), the mean absolute error was 0.41 eV (46% of the mean size) in rev-vdW-DF2, 0.50 (55%) in r²SCAN+rVV10, 0.35 (39%) in optB88-vdW and 0.16 (18%) in RPBE. On average rev-vdW-DF2 put the 7 from the gas 0.56 eV (77%) too low, the 5 splittings on the surface 0.29 eV (31%) too low and the 3 recombinations 0.28 eV (22%) too high. In rev-vdW-DF2, 29 differences between them of over 0.2 eV (0.87 on average) were 58% off, and 86% had the right sign. So rev-vdW-DF2 missed our pass mark (0.2 eV and 25%, with differences under 50% off and 85% right in sign). RPBE met it. Trends between faces are barely tested. No measured case had a halogen, a precursor or a large ligand, or was on Mo or a silicide.", "In all 26 whole reactions that were checked against tabulated enthalpies (of metal halides, carbonyls and RuO₄), all four methods put the way from the gaseous precursor to the film too far uphill, by a mean 1.6 to 1.9 eV a molecule (47% to 57% of the mean size). Their spread doesn't show this error, and how it's shared among the steps is unknown.", "That check is of clean faces. Among spectators only two values were checked, water's binding among O on Ru and CO's barrier to burning among O on Rh (with 0.44 of a layer, against the measured 0.5), and the mean absolute error was 0.18 eV (20% of the mean size) in rev-vdW-DF2, 0.33 (37%) in r²SCAN+rVV10, 0.18 (21%) in optB88-vdW and 0.27 (30%) in RPBE. These are too few for a pass.", "A lower arrangement may exist. A fragment that is no step's reactant has seldom had such a start.", "Of 161 random states and tops on covered faces, a search twice as long from another seed found one lower by over 0.1 eV for 29 (18%), by 1.12 eV at most, and only a higher one for 25. It found one for 1 of the 2 that had none.", "In 14 random cases with no spin in the narrower cells, VASP's r²SCAN+rVV10 gave the saddles' heights over their two ends within 0.008 eV of this program's on average (1.0% of their mean size), and 0.04 eV at worst."], "outcome": "On the lowest proposed path DFT couldn't converge this step's saddle, so the barrier is only an estimate, which may be too high or too low. The top is no stationary point: DFT relaxed it with its reacting coordinates held where PET-MAD's path was highest, and with springs on any other bond within the adsorbate that was about to part. An earlier saddle, 2.31 eV lower in rev-vdW-DF2, changes how the reactants are bound, and this top is from a further search that began beyond it. Its distances from the slab were held too, as a first relaxation slid away from that point or was otherwise unsound. ", "top_above_the_reactants_eV": {"clean": {"rev-vdW-DF2": 0.27, "r²SCAN+rVV10": 0.34, "optB88-vdW": 0.27, "RPBE": 0.3}}, "top_above_the_free_molecule_eV": {"clean": {"rev-vdW-DF2": -1.27, "r²SCAN+rVV10": -1.19, "optB88-vdW": -1.43, "RPBE": 0.05}}, "in_rev-vdW-DF2": {"apart": {"Ru(tmm)(CO)3*": "C to 1 Al (×2); O to 1 Al"}, "at_the_top": {"bonds_to_the_slab_Å": {"Ru1–Al(s)": [2.84], "C6–Al(s)": [2.04], "C9–Al(s)": [2.01], "C16–Al(s)": [2.07]}, "own_bonds_Å": {"Ru1–C5": 2.44, "C2–C5": 1.38, "C5–C6": 1.51, "C5–C9": 1.52, "Ru1–H11": 1.96, "C9–H11": 1.17, "Ru1–C12": 1.9, "C12–O13": 1.16, "Ru1–C14": 1.85, "C14–O15": 1.17, "Ru1–C16": 1.99, "C16–O17": 1.21}, "bader_charge_e": -2.32, "bader_charges_e": {"Ru1": 0.43, "C2": -0.08, "C5": -0.07, "C6": -0.61, "C9": -0.65, "C12": 0.92, "O13": -1.12, "C14": 0.86, "O15": -1.16, "C16": 0.3, "O17": -1.11}, "work_function_eV": {"the_layer_alone": 3.88, "with_it": 4.56}, "wavenumbers_cm-1": "49i 42 62 73 80 91 107 126 144 164 195 206 247 292 309 361 373 397 418 435 459 462 477 493 522 542 573 599 617 719 832 884 965 1060 1075 1109 1155 1230 1332 1373 1472 1499 1621 1888 1978 2282 2658 2900 2941 3052 3142", "to_the_nearest_spectators_Å": ["H10–H(l) 1.98", "H8–H(l) 2.00", "O17–H(l) 2.15"]}}, "notes": ["On the clean face, the reactants are still whole on both sides of the saddle, so it only changes how they're bound.", "In RPBE the reactant lies above the free molecule at this structure, so barriers and rates from that state mean little there."], "run_times": ["a search for a fragment's layers with the learned potential PET-MAD (269 atoms): 10,760 s on 16 vCPUs (AMD EPYC).", "anneals by molecular dynamics, and relaxations with a learned potential, and not DFT (191 atoms): 39 s on one shared H100.", "relaxations with a learned potential, and not DFT (191 atoms): 1 s on one shared H100.", "rev-vdW-DF2 relaxation of a slab in our DFT code, 4 runs (191 atoms): 204 to 556 s each on 16 vCPUs (AMD EPYC, Intel Xeon).", "rev-vdW-DF2 single point on a slab in our DFT code, with a search for lower electronic states, 2 runs (191 atoms): 74 to 336 s each on 16 vCPUs (AMD EPYC, Intel Xeon).", "a search for a fragment's poses with the learned potential PET-MAD (143 atoms): 1,227 s on 16 vCPUs (AMD EPYC).", "a search for a step's saddles with the learned potential PET-MAD, 3 runs (143 to 208 atoms): 6,576 to 11,996 s each on 16 vCPUs (AMD EPYC, Intel Xeon).", "a search for a fragment's poses among spectators with the learned potential PET-MAD (208 atoms): 6,005 s on 16 vCPUs (Intel Xeon).", "rev-vdW-DF2 search for a saddle and its ends in our DFT code, with the learned potential PET-MAD choosing the steps, 2 runs (208 atoms): 2,259 to 13,680 s each on 16 vCPUs (AMD EPYC, Intel Xeon).", "r²SCAN+rVV10 single point on a slab in our DFT code, with a search for lower electronic states (191 atoms): 309 s on 16 vCPUs (AMD EPYC).", "optB88-vdW single point on a slab in our DFT code, with a search for lower electronic states (191 atoms): 104 s on 16 vCPUs (AMD EPYC).", "RPBE single point on a slab in our DFT code, with a search for lower electronic states (191 atoms): 139 s on 16 vCPUs (Intel Xeon).", "rev-vdW-DF2 relaxation of a held top in our DFT code, with the learned potential PET-MAD choosing the steps (208 atoms): 548 s on 16 vCPUs (Intel Xeon).", "rev-vdW-DF2 single point on a slab in our DFT code, with a search for lower electronic states (208 atoms): 238 s on 32 vCPUs (AMD EPYC).", "r²SCAN+rVV10 single point on a slab in our DFT code, with a search for lower electronic states (208 atoms): 143 s on 32 vCPUs (AMD EPYC).", "optB88-vdW single point on a slab in our DFT code, with a search for lower electronic states (208 atoms): 62 s on 32 vCPUs (AMD EPYC).", "RPBE single point on a slab in our DFT code, with a search for lower electronic states (208 atoms): 43 s on 32 vCPUs (AMD EPYC).", "rev-vdW-DF2 force constants of an adsorbate by finite differences in our DFT code, 3 runs (208 atoms): 827 to 2,401 s each on 16 vCPUs (AMD EPYC, Intel Xeon)."]}